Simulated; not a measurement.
{"material": "Ba₀.₅Sr₀.₅HfO₃/LaGa₀.₂₅Sc₀.₇₅O₃ on Ba₀.₅Sr₀.₅HfO₃(001)", "family": "junctions of perovskite oxides", "design": {"substrate": "Ba0.5Sr0.5HfO3", "face": "001", "first": "Ba0.5Sr0.5HfO3", "second": "LaGa0.25Sc0.75O3"}, "junction": "Ba₀.₅Sr₀.₅HfO₃/LaGa₀.₂₅Sc₀.₇₅O₃ on Ba₀.₅Sr₀.₅HfO₃(001)", "structure": "perovskite", "substrate": "Ba₀.₅Sr₀.₅HfO₃", "face": "(001)", "method": {"program": "dft", "version": "0.2.0 for most permittivities and relaxations of superlattices", "settings": "PAW at 520 eV. Each layer is relaxed in r²SCAN as a strained bulk crystal. Its band edges are those of a dielectric-dependent hybrid, which is PBE0 with its share of exact exchange set once to the inverse of the layer's electronic permittivity in r²SCAN. r²SCAN adds the shifts from a finer k-mesh and from spin–orbit coupling. The potentials at the atoms of an r²SCAN superlattice line up the two layers, whose middles are held while the interfaces relax, and the barriers are the mean of its two interfaces'."}, "check_against_measurements": {"summary": "The barrier for holes was compared with five measured junctions (Schafranek et al., 2011; Treske et al., 2015; Baniecki et al., 2017; Kim et al., 2019; Hoffmann et al., 2026), which are too few for a verdict. Two of the five are photoemission values that their authors think 0.3 and 0.4 eV too small, and two more junctions were left out since laboratories disagree. Its mean error was 0.58 eV in a value, more than the measured values' mean size of 0.34 eV, and 0.43 eV in a change between two junctions, which beats predicting no change (0.73 eV) only through one of the five. Two barriers calculated as 1.1 eV were measured as 0.16 and 0.30 eV, and one calculated as −0.54 eV as 0.15 eV. HSE06, which hadn't been chosen beforehand, did better on the same five, with 0.37 eV in a value and 0.16 eV in a change. The barrier for electrons did worse than predicting no change, with a mean error of 1.2 eV on six junctions, whose values were derived from valence offsets and gaps, or from tunnelling fits that their authors call underestimates (Kim et al., 2017 and 2019; Cho et al., 2021). Alloys and the gaps are unchecked.", "properties": {"barrier for holes": {"bar": "missed, with too few cases, an error in a change of 0.43 eV, against a bar of 0.35 and 0.73 for predicting no change, and an error in a value of 0.58 eV, against a bar of 0.17", "least_change_taken_as_resolved": "0.75 eV"}}, "failed": {"barrier for electrons": "an error in a change of 0.83 eV, against a bar of 0.13 and 0.27 for predicting no change"}}, "warnings": "An alloy is one small ordered cell, the interfaces are undoped, and the atoms don't vibrate. Whether a layer could be grown, or would relax its strain, separate or take another structure, is untested. Each bulk layer keeps a centre of inversion, so a ferroelectric is calculated unpolarised. The superlattice's free planes can polarise. In five junctions with a titanate, barring their moves in the plane changed the r²SCAN line-up by up to 0.05 eV. Relaxed in the DFT code's r²SCAN, eleven alloys' lattice constants lay from 0.1% below to 0.8% above the interpolated ones, so an alloy's strains can be out by that much. Two B cations in equal amounts are in rock-salt order, whose gap may be far from a random alloy's. The layers share an AO plane at one interface and a BO₂ plane at the other, and the barriers are the mean of the two. Those planes leave no charge even where the cations' valences differ, so any electron gas is left out.", "definitions": "The barrier for electrons is the second layer's conduction edge less the first's, and that for holes is the first's valence edge less the second's. Of the four methods, the last is the result, and the only one that the check against measurements speaks of. The substrate only sets the lattice in the plane. Strain is positive under tension, against a lattice that in an alloy is interpolated linearly between calculated ones.", "barriers_from_the_first_layer_into_the_second_eV": {"r²SCAN": {"electrons": 0.35, "holes": -0.314}, "HSE06": {"electrons": 0.729, "holes": -0.329}, "dielectric-dependent hybrid": {"electrons": 0.619, "holes": -0.456}, "that hybrid with spin–orbit coupling": {"electrons": 0.688, "holes": -0.47}}, "calculated_alignment": "staggered (type II)", "layers": [{"material": "Ba₀.₅Sr₀.₅HfO₃", "is_an_ordered_model_of_an_alloy": true, "strains_along_the_cell_vectors_in_the_plane_percent": [0.0, 0.0], "principal_strains_in_the_plane_percent": [0.0, 0.0], "strain_along_the_growth_percent": 0.06, "mean_bonds_A": {"Hf–O": 2.083}, "mean_B_O_B_angles_degrees": {"in the plane": 167.6, "across the plane": 164.3}, "electronic_permittivity_r2scan": 4.21, "share_of_exact_exchange": 0.237, "orbitals_of_the_edges_r2scan": {"valence": {"O 2p": 0.997}, "conduction": {"O 2p": 0.016, "Hf 5d": 0.984}}, "gap_eV": {"r²SCAN": 4.418, "HSE06": 5.423, "dielectric-dependent hybrid": 6.058, "that hybrid with spin–orbit coupling": 6.0}, "structure_before_relaxing_A": {"symbols": ["O", "O", "O", "O", "O", "O", "O", "O", "O", "O", "O", "O", "Hf", "Hf", "Hf", "Hf", "Ba", "Sr", "Ba", "Sr"], "cell": [[5.844, 0.0, 0.0], [0.0, 5.844, 0.0], [0.0, 0.0, 8.264]], "positions": [[1.3149, 1.6071, -0.206617], [4.2369, 1.3149, 0.206617], [1.6071, 4.5291, -0.206617], [4.5291, 4.2369, 0.206617], [0.292177, 0.0, 2.066], [2.629823, 2.922, 2.066], [1.3149, 1.6071, 4.338617], [4.2369, 1.3149, 3.925383], [1.6071, 4.5291, 4.338617], [4.5291, 4.2369, 3.925383], [-0.292177, 0.0, 6.198], [3.214177, 2.922, 6.198], [0.0, 0.0, 0.0], [2.922, 2.922, 0.0], [0.0, 0.0, 4.132], [2.922, 2.922, 4.132], [2.922, 0.0, 2.066], [0.0, 2.922, 2.066], [2.922, 0.0, 6.198], [0.0, 2.922, 6.198]]}, "structure_after_relaxing_A": {"symbols": ["O", "O", "O", "O", "O", "O", "O", "O", "O", "O", "O", "O", "Hf", "Hf", "Hf", "Hf", "Ba", "Sr", "Ba", "Sr"], "cell": [[5.844, 0.0, 0.0], [0.0, 5.844, 0.0], [0.0, 0.0, 8.269036]], "positions": [[1.339058, 1.582951, 7.994732], [4.294497, 1.372496, 0.001668], [1.549503, 4.471504, 8.267368], [4.504942, 4.261049, 0.274304], [0.161336, 0.234651, 2.067259], [2.685296, 2.762743, 2.067259], [1.339058, 1.582951, 4.408822], [4.294497, 1.372496, 4.13285], [1.549503, 4.471504, 4.136186], [4.504942, 4.261049, 3.860214], [5.682664, -0.234651, 6.201777], [3.158704, 3.081257, 6.201777], [-0.0, -0.0, 0.0], [2.922, 2.922, 0.0], [-0.0, -0.0, 4.134518], [2.922, 2.922, 4.134518], [2.949366, -0.027577, 2.067259], [0.038569, 2.882416, 2.067259], [2.894634, 0.027577, 6.201777], [-0.038569, 2.961584, 6.201777]]}}, {"material": "LaGa₀.₂₅Sc₀.₇₅O₃", "is_an_ordered_model_of_an_alloy": true, "strains_along_the_cell_vectors_in_the_plane_percent": [2.94, 2.94], "principal_strains_in_the_plane_percent": [2.94, 2.94], "strain_along_the_growth_percent": -2.26, "mean_bonds_A": {"Ga–O": 2.049, "Sc–O": 2.121}, "mean_B_O_B_angles_degrees": {"in the plane": 151.7, "across the plane": 146.9}, "electronic_permittivity_r2scan": 4.63, "share_of_exact_exchange": 0.216, "orbitals_of_the_edges_r2scan": {"valence": {"O 2p": 0.975, "La 5p": 0.008, "La 5d": 0.006, "La 4f": 0.006}, "conduction": {"O 2p": 0.028, "Sc 3d": 0.57, "La 5d": 0.094, "La 4f": 0.305}}, "gap_eV": {"r²SCAN": 4.454, "HSE06": 5.823, "dielectric-dependent hybrid": 6.221, "that hybrid with spin–orbit coupling": 6.218}, "structure_before_relaxing_A": {"symbols": ["O", "O", "O", "O", "O", "O", "O", "O", "O", "O", "O", "O", "Ga", "Sc", "Sc", "Sc", "La", "La", "La", "La"], "cell": [[5.844, 0.0, 0.0], [0.0, 5.844, 0.0], [0.0, 0.0, 7.889556]], "positions": [[1.3149, 1.6071, -0.197251], [4.2369, 1.3149, 0.197251], [1.6071, 4.5291, -0.197251], [4.5291, 4.2369, 0.197251], [0.292182, 0.0, 1.972389], [2.629818, 2.922, 1.972389], [1.3149, 1.6071, 4.142029], [4.2369, 1.3149, 3.747527], [1.6071, 4.5291, 4.142029], [4.5291, 4.2369, 3.747527], [-0.292182, 0.0, 5.917167], [3.214182, 2.922, 5.917167], [0.0, 0.0, 0.0], [2.922, 2.922, 0.0], [0.0, 0.0, 3.944778], [2.922, 2.922, 3.944778], [2.922, 0.0, 1.972389], [0.0, 2.922, 1.972389], [2.922, 0.0, 5.917167], [0.0, 2.922, 5.917167]]}, "structure_after_relaxing_A": {"symbols": ["O", "O", "O", "O", "O", "O", "O", "O", "O", "O", "O", "O", "Ga", "Sc", "Sc", "Sc", "La", "La", "La", "La"], "cell": [[5.844, 0.0, 0.0], [0.0, 5.844, 0.0], [-0.008909, -0.045337, 7.846354]], "positions": [[1.210383, 1.625381, 7.470023], [4.194674, 1.205042, 0.387681], [1.640418, 4.593621, 7.458672], [4.624708, 4.173283, 0.376331], [0.533403, 0.152776, 1.886433], [2.347479, 3.107823, 1.956474], [1.18069, 1.716166, 4.29055], [4.108487, 1.151048, 3.532492], [1.726604, 4.647615, 4.313861], [4.654401, 4.082498, 3.555803], [5.301689, -0.198113, 5.95992], [3.487612, 2.69084, 5.88988], [0.0, 0.0, 0.0], [2.922, 2.922, 0.0], [-0.004454, -0.022668, 3.923177], [2.917546, 2.899332, 3.923177], [2.966783, -0.245698, 1.933988], [-0.034858, 2.652431, 1.929872], [2.868308, 0.200361, 5.912365], [0.02595, 3.146233, 5.916482]]}}], "superlattice": {"thicknesses_A": {"Ba₀.₅Sr₀.₅HfO₃": 22.7, "LaGa₀.₂₅Sc₀.₇₅O₃": 25.5}, "atoms_held": [1, 3, 6, 8, 11, 14, 17, 20, 23, 26, 29, 31, 34, 36, 39, 42, 45, 48, 51, 53, 56, 59, 63, 66, 70, 73, 76, 79, 82, 85, 89, 92, 95, 98, 102, 105, 108, 111, 115, 118], "structure_before_relaxing_A": {"symbols": ["O", "O", "O", "O", "O", "O", "O", "O", "O", "O", "O", "O", "O", "O", "O", "O", "O", "O", "O", "O", "O", "O", "O", "O", "O", "O", "O", "O", "O", "O", "O", "O", "O", "Hf", "Hf", "Hf", "Hf", "Hf", "Hf", "Hf", "Hf", "Hf", "Hf", "Hf", "Ba", "Ba", "Ba", "Sr", "Sr", "Sr", "Ba", "Ba", "Sr", "Sr", "Sr", "O", "O", "O", "O", "O", "O", "O", "O", "O", "O", "O", "O", "O", "O", "O", "O", "O", "O", "O", "O", "O", "O", "O", "O", "O", "O", "O", "O", "O", "O", "O", "O", "O", "O", "O", "O", "O", "O", "O", "Ga", "Ga", "Ga", "Sc", "Sc", "Sc", "Sc", "Sc", "Sc", "Sc", "Sc", "Sc", "Sc", "La", "La", "La", "La", "La", "La", "La", "La", "La", "La", "La", "La", "La"], "cell": [[5.844, 0.0, 0.0], [0.0, 5.844, 0.0], [-0.028954, -0.147345, 48.2405]], "positions": [[1.310104, 1.435606, 47.966196], [1.339058, 1.582951, 7.994732], [1.339058, 1.582951, 16.263768], [4.294497, 1.372496, 8.270704], [4.294497, 1.372496, 16.53974], [1.520549, 4.324159, 48.238832], [1.549503, 4.471504, 8.267368], [1.549503, 4.471504, 16.536404], [4.504942, 4.261049, 8.54334], [4.504942, 4.261049, 16.812376], [0.161336, 0.234651, 2.067259], [0.161336, 0.234651, 10.336295], [0.161336, 0.234651, 18.605331], [2.685296, 2.762743, 2.067259], [2.685296, 2.762743, 10.336295], [2.685296, 2.762743, 18.605331], [1.339058, 1.582951, 4.408822], [1.339058, 1.582951, 12.677858], [1.339058, 1.582951, 20.946894], [4.294497, 1.372496, 4.13285], [4.294497, 1.372496, 12.401886], [4.294497, 1.372496, 20.670922], [1.549503, 4.471504, 4.136186], [1.549503, 4.471504, 12.405222], [1.549503, 4.471504, 20.674258], [4.504942, 4.261049, 3.860214], [4.504942, 4.261049, 12.12925], [4.504942, 4.261049, 20.398286], [5.682664, 5.609349, 6.201777], [5.682664, 5.609349, 14.470813], [3.158704, 3.081257, 6.201777], [3.158704, 3.081257, 14.470813], [3.158704, 3.081257, 22.739849], [0.0, 0.0, -0.0], [0.0, 0.0, 8.269036], [0.0, 0.0, 16.538072], [2.922, 2.922, 8.269036], [2.922, 2.922, 16.538072], [0.0, 0.0, 4.134518], [0.0, 0.0, 12.403554], [0.0, 0.0, 20.67259], [2.922, 2.922, 4.134518], [2.922, 2.922, 12.403554], [2.922, 2.922, 20.67259], [2.949366, 5.816423, 2.067259], [2.949366, -0.027577, 10.336295], [2.949366, -0.027577, 18.605331], [0.038569, 2.882416, 2.067259], [0.038569, 2.882416, 10.336295], [0.038569, 2.882416, 18.605331], [2.894634, 0.027577, 6.201777], [2.894634, 0.027577, 14.470813], [5.805431, 2.961584, 6.201777], [5.805431, 2.961584, 14.470813], [5.805431, 2.961584, 22.739849], [1.217065, 1.659384, 24.325107], [1.208156, 1.614047, 32.171461], [1.199247, 1.56871, 40.017815], [4.192447, 1.193708, 25.089119], [4.183538, 1.148371, 32.935473], [4.174629, 1.103034, 40.781827], [4.194674, 1.205042, 0.387681], [1.6471, 4.627624, 24.313756], [1.638191, 4.582287, 32.16011], [1.629282, 4.53695, 40.006464], [4.622481, 4.161949, 25.077769], [4.613572, 4.116612, 32.924123], [4.604663, 4.071275, 40.770477], [4.624708, 4.173283, 0.376331], [0.531176, 0.141442, 26.587871], [0.522267, 0.096105, 34.434225], [0.513358, 0.050768, 42.280579], [2.345252, 3.096489, 26.657912], [2.336343, 3.051152, 34.504266], [2.327434, 3.005815, 42.35062], [1.178463, 1.704832, 28.991988], [1.169554, 1.659495, 36.838342], [1.160645, 1.614158, 44.684696], [4.10626, 1.139714, 28.23393], [4.097351, 1.094377, 36.080284], [4.088442, 1.04904, 43.926638], [1.724377, 4.636281, 29.015299], [1.715468, 4.590944, 36.861653], [1.706559, 4.545607, 44.708007], [4.652174, 4.071164, 28.257241], [4.643265, 4.025827, 36.103595], [4.634356, 3.98049, 43.949949], [5.308371, 5.67989, 22.815004], [5.299462, 5.634553, 30.661358], [5.290553, 5.589216, 38.507712], [5.281644, 5.543879, 46.354066], [3.485385, 2.679506, 30.591318], [3.476476, 2.634169, 38.437672], [3.467567, 2.588832, 46.284026], [-0.002227, -0.011334, 24.701438], [-0.011136, -0.056671, 32.547792], [-0.020045, -0.102008, 40.394146], [2.919773, 2.910666, 24.701438], [2.910864, 2.865329, 32.547792], [2.901955, 2.819992, 40.394146], [2.922, 2.922, 0.0], [-0.006681, -0.034002, 28.624615], [-0.01559, -0.079339, 36.470969], [-0.024499, -0.124676, 44.317323], [2.915319, 2.887998, 28.624615], [2.90641, 2.842661, 36.470969], [2.897501, 2.797324, 44.317323], [2.964556, 5.586968, 26.635426], [2.955647, 5.541631, 34.48178], [2.946738, 5.496294, 42.328134], [5.806915, 2.641097, 26.63131], [5.798006, 2.59576, 34.477664], [5.789097, 2.550423, 42.324018], [2.87499, 0.234364, 22.767449], [2.866081, 0.189027, 30.613803], [2.857172, 0.14369, 38.460157], [2.848263, 0.098353, 46.306511], [0.023723, 3.134899, 30.61792], [0.014814, 3.089562, 38.464274], [0.005905, 3.044225, 46.310628]]}, "structure_after_relaxing_A": {"symbols": ["O", "O", "O", "O", "O", "O", "O", "O", "O", "O", "O", "O", "O", "O", "O", "O", "O", "O", "O", "O", "O", "O", "O", "O", "O", "O", "O", "O", "O", "O", "O", "O", "O", "Hf", "Hf", "Hf", "Hf", "Hf", "Hf", "Hf", "Hf", "Hf", "Hf", "Hf", "Ba", "Ba", "Ba", "Sr", "Sr", "Sr", "Ba", "Ba", "Sr", "Sr", "Sr", "O", "O", "O", "O", "O", "O", "O", "O", "O", "O", "O", "O", "O", "O", "O", "O", "O", "O", "O", "O", "O", "O", "O", "O", "O", "O", "O", "O", "O", "O", "O", "O", "O", "O", "O", "O", "O", "O", "O", "Ga", "Ga", "Ga", "Sc", "Sc", "Sc", "Sc", "Sc", "Sc", "Sc", "Sc", "Sc", "Sc", "La", "La", "La", "La", "La", "La", "La", "La", "La", "La", "La", "La", "La"], "cell": [[5.844, 0.0, 0.0], [0.0, 5.844, 0.0], [-0.028954, -0.147345, 48.2405]], "positions": [[1.253531, 1.483704, 47.853068], [1.339058, 1.582951, 7.994732], [1.348334, 1.560562, 16.277878], [4.294497, 1.372496, 8.270704], [4.314879, 1.39243, 16.619812], [1.634977, 4.464473, 47.894947], [1.549503, 4.471504, 8.267368], [1.528222, 4.449071, 16.467513], [4.504942, 4.261049, 8.54334], [4.482833, 4.268372, 16.81096], [0.261544, 0.167896, 2.09066], [0.161336, 0.234651, 10.336295], [0.241709, 0.144188, 18.62569], [2.571983, 2.864605, 2.096224], [2.685296, 2.762743, 10.336295], [2.593089, 2.861395, 18.618489], [1.35134, 1.550679, 4.435581], [1.339058, 1.582951, 12.677858], [1.366338, 1.583541, 21.002429], [4.317061, 1.397712, 4.058936], [4.294497, 1.372496, 12.401886], [4.257355, 1.306397, 20.495599], [1.500781, 4.433483, 4.254104], [1.549503, 4.471504, 12.405222], [1.684323, 4.585329, 20.991628], [4.467826, 4.286474, 3.883877], [4.504942, 4.261049, 12.12925], [4.607528, 4.191861, 20.38144], [5.645873, 5.634138, 6.215416], [5.682664, 5.609349, 14.470813], [3.180801, 3.056414, 6.211106], [3.158704, 3.081257, 14.470813], [3.356312, 2.776372, 22.671343], [-0.016185, 0.026393, 0.051227], [0.0, 0.0, 8.269036], [0.00244, -0.022167, 16.549304], [2.922, 2.922, 8.269036], [2.904349, 2.922438, 16.541281], [-0.00111, -0.013102, 4.161911], [0.0, 0.0, 12.403554], [-0.00096, 0.015321, 20.719795], [2.900724, 2.919715, 4.133828], [2.922, 2.922, 12.403554], [2.964835, 2.945974, 20.685091], [2.946771, 5.794879, 2.089044], [2.949366, -0.027577, 10.336295], [2.944656, -0.041794, 18.614888], [0.00415, 2.843607, 2.169687], [0.038569, 2.882416, 10.336295], [-0.003969, 2.822245, 18.559538], [2.898862, 0.02525, 6.209517], [2.894634, 0.027577, 14.470813], [5.808512, 2.965799, 6.214983], [5.805431, 2.961584, 14.470813], [5.880333, 3.091542, 22.779535], [1.305361, 1.581515, 24.347965], [1.208156, 1.614047, 32.171461], [1.200463, 1.566865, 40.009938], [4.222596, 1.209066, 24.999429], [4.183538, 1.148371, 32.935473], [4.17619, 1.104413, 40.777771], [4.20242, 1.240975, 0.175301], [1.685227, 4.652092, 24.315733], [1.638191, 4.582287, 32.16011], [1.629159, 4.534189, 40.001738], [4.623799, 4.201361, 25.037069], [4.613572, 4.116612, 32.924123], [4.601384, 4.071637, 40.761524], [4.68923, 4.137896, 0.326556], [0.524843, 0.13619, 26.584371], [0.522267, 0.096105, 34.434225], [0.51623, 0.047586, 42.25784], [2.354408, 3.110543, 26.636942], [2.336343, 3.051152, 34.504266], [2.320832, 3.001302, 42.341244], [1.181182, 1.713057, 28.977256], [1.169554, 1.659495, 36.838342], [1.164097, 1.601038, 44.68773], [4.108731, 1.145842, 28.203856], [4.097351, 1.094377, 36.080284], [4.084415, 1.0409, 43.935287], [1.734668, 4.644283, 29.006791], [1.715468, 4.590944, 36.861653], [1.715858, 4.551266, 44.68357], [4.667123, 4.064828, 28.240631], [4.643265, 4.025827, 36.103595], [4.638199, 3.966565, 43.904582], [5.376222, 5.737846, 22.735258], [5.299881, 5.636487, 30.654426], [5.290553, 5.589216, 38.507712], [5.282184, 5.496573, 46.272318], [3.48613, 2.679721, 30.583321], [3.476476, 2.634169, 38.437672], [3.450537, 2.64059, 46.276185], [0.039752, -0.032619, 24.678067], [-0.011136, -0.056671, 32.547792], [-0.01769, -0.102835, 40.380736], [2.917243, 2.922875, 24.673506], [2.910864, 2.865329, 32.547792], [2.900627, 2.818825, 40.387457], [2.976853, 2.96274, 0.062553], [-0.003758, -0.030539, 28.609181], [-0.01559, -0.079339, 36.470969], [-0.013895, -0.15052, 44.270375], [2.922312, 2.89678, 28.608914], [2.90641, 2.842661, 36.470969], [2.894653, 2.810797, 44.308981], [2.966756, 5.604687, 26.60287], [2.955647, 5.541631, 34.48178], [2.953234, 5.492109, 42.314446], [5.815856, 2.646609, 26.59595], [5.798006, 2.59576, 34.477664], [5.78847, 2.546885, 42.304482], [2.898791, 0.228392, 22.822541], [2.864188, 0.192959, 30.606369], [2.857172, 0.14369, 38.460157], [2.868405, 0.13598, 46.271076], [0.026631, 3.137737, 30.604132], [0.014814, 3.089562, 38.464274], [-0.009206, 2.993631, 46.307276]]}}, "run_times": ["r²SCAN relaxation of a strained layer in the DFT code, 4 runs (20 atoms): 49 to 240 s each on 16 vCPUs (AMD EPYC, Intel Xeon).", "r²SCAN bands and permittivity of a strained layer in the DFT code, 2 runs (20 atoms): 123 to 233 s each on 16 vCPUs (AMD EPYC, Intel Xeon).", "r²SCAN, HSE06, dielectric-dependent hybrid and spin–orbit levels of a strained layer in the DFT code, 2 runs (20 atoms): 190 to 259 s each on 16 vCPUs (AMD EPYC).", "r²SCAN relaxation of the superlattice (120 atoms): 267 s on 16 vCPUs (AMD EPYC)."]}